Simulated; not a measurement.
{"material": "amorphous Zr₀.₉La₀.₁O₁.₉₅ on 4H-SiC", "family": "amorphous insulators on GaN and silicon carbide", "design": {"channel": "4H-SiC", "host": "Zr", "guest": "La", "share": 0.1, "nitrogen": 0}, "what": "one periodic stack of amorphous Zr₀.₉La₀.₁O₁.₉₅ and 4H-SiC(0001), with two interfaces", "formula": "La4Zr31C120H24O80Si120", "method": "Quenched from the melt with the learned potential PET-MAD, and partly relaxed in r²SCAN with the channel's inner planes held. The barriers use this stack's line-up, HSE06 edges for the channel, and dielectric-dependent PBE0 edges for the vibrating glass. The channel is two mirrored halves, whose backs are capped with hydrogen and face each other across a gap.", "check_against_measurements": {"summary": "Barriers for holes were compared with 18 photoemission values from three groups, mostly of simple oxides on GaN. A change of insulator within one group's values was 0.63 eV off, against 1.03 eV for predicting no change, but among the metal oxides alone it was hardly better than predicting no change. Barriers for electrons failed the same check (1.6 eV off, no better than no change), and oxynitrides, the interface's own dipole and the other properties are unchecked.", "properties": {"barrier for holes": {"bar": "missed, with an error in a change of 0.63 eV, where 0.5 was allowed and predicting no change gives 1.03", "least_change_taken_as_resolved": "0.65 eV"}}, "failed": {"barrier for electrons": "an error in a change of 1.63 eV, against a bar of 0.50 and 1.60 for predicting no change"}}, "known_limit": "Against 12 measured cases on GaN and SiC, ten of this method's conduction edges were within about 0.8 eV, as often high as low. MgO's was about 3 eV too low, and that of an oxide of Al and Ti 1.5 eV too high. So a change in the barrier for electrons between insulators was no better than predicting none.", "caveats": ["By our own rule, a cell is partly crystallised if its cations' strongest Bragg peak is over half a perfect crystal's. Glassy ones have 0.15 to 0.4 of it, and some lie between.", "The hybrid's gaps of these glasses can miss those of real films by about 2 eV either way. Silica's is 9.9 eV against a measured 8.9 (Afanas'ev and Stesmans, 2000), and MgO's barriers on GaN are 2.3 eV for holes and 0.1 for electrons, against a measured 1.2 and 2.8 (Supardan and colleagues, 2019)."], "quench_ps": 13.8, "partly_crystallised": false, "strongest_bragg_peak_of_the_cations": 0.291, "barriers_ev": {"electrons": 0.256, "holes": 2.17}, "r2scan_gap_at_one_k_point_ev": 2.592, "largest_force_left_ev_angstrom": 0.065, "structure_from_learned_potential": {"lattice_angstrom": [[9.228, 5.328, 0.0], [-9.228, 5.328, 0.0], [0.0, 0.0, 46.046]], "sites_fractional": [["Si", 0.005, 0.5022, 0.5948], ["Si", 0.1698, 0.8455, 0.5957], ["Si", 0.999, 0.006, 0.5942], ["Si", 0.1665, 0.3368, 0.5956], ["Si", 0.3339, 0.6736, 0.5942], ["Si", 0.3391, 0.1765, 0.5962], ["Si", 0.5008, 0.507, 0.5943], ["Si", 0.6672, 0.8398, 0.5953], ["Si", 0.5, 0.0058, 0.5959], ["Si", 0.6688, 0.3431, 0.5958], ["Si", 0.839, 0.6737, 0.5949], ["Si", 0.8335, 0.1709, 0.5954], ["C", 0.1671, 0.6744, 0.5822], ["C", 0.3359, 0.0083, 0.5816], ["C", 0.17, 0.1716, 0.5822], ["C", 0.3334, 0.5047, 0.5814], ["C", 0.5014, 0.8397, 0.5814], ["C", 0.5025, 0.3409, 0.5816], ["C", 0.6698, 0.6724, 0.5822], ["C", 0.8323, 0.0044, 0.581], ["C", 0.667, 0.1737, 0.5826], ["C", 0.8373, 0.5052, 0.5819], ["C", 0.002, 0.8395, 0.5812], ["C", 0.0008, 0.3355, 0.5811], ["Si", 0.1666, 0.6682, 0.5407], ["Si", 0.3336, 0.0014, 0.5407], ["Si", 0.1675, 0.1674, 0.5408], ["Si", 0.3331, 0.5005, 0.5405], ["Si", 0.5004, 0.8348, 0.5405], ["Si", 0.5002, 0.3342, 0.5405], ["Si", 0.6673, 0.6678, 0.5406], ["Si", 0.8328, 0.0006, 0.5404], ["Si", 0.6666, 0.1679, 0.541], ["Si", 0.8339, 0.5006, 0.5407], ["Si", 0.0004, 0.8342, 0.5404], ["Si", 1.0, 0.3334, 0.5404], ["C", 0.1667, 0.5, 0.5269], ["C", 0.3333, 0.8333, 0.5269], ["C", 0.1667, 1.0, 0.5269], ["C", 0.3333, 0.3333, 0.5269], ["C", 0.5, 0.6667, 0.5269], ["C", 0.5, 0.1667, 0.5269], ["C", 0.6667, 0.5, 0.5269], ["C", 0.8333, 0.8333, 0.5269], ["C", 0.6667, 1.0, 0.5269], ["C", 0.8333, 0.3333, 0.5269], ["C", 0.0, 0.6667, 0.5269], ["C", 0.0, 0.1667, 0.5269], ["Si", 0.1667, 0.5, 0.4858], ["Si", 0.3333, 0.8333, 0.4858], ["Si", 0.1667, 1.0, 0.4858], ["Si", 0.3333, 0.3333, 0.4858], ["Si", 0.5, 0.6667, 0.4858], ["Si", 0.5, 0.1667, 0.4858], ["Si", 0.6667, 0.5, 0.4858], ["Si", 0.8333, 0.8333, 0.4858], ["Si", 0.6667, 1.0, 0.4858], ["Si", 0.8333, 0.3333, 0.4858], ["Si", 0.0, 0.6667, 0.4858], ["Si", 0.0, 0.1667, 0.4858], ["C", 0.1667, 0.6667, 0.4721], ["C", 0.3333, 0.0, 0.4721], ["C", 0.1667, 0.1667, 0.4721], ["C", 0.3333, 0.5, 0.4721], ["C", 0.5, 0.8333, 0.4721], ["C", 0.5, 0.3333, 0.4721], ["C", 0.6667, 0.6667, 0.4721], ["C", 0.8333, 0.0, 0.4721], ["C", 0.6667, 0.1667, 0.4721], ["C", 0.8333, 0.5, 0.4721], ["C", 0.0, 0.8333, 0.4721], ["C", 0.0, 0.3333, 0.4721], ["Si", 0.1667, 0.6667, 0.4311], ["Si", 0.3333, 0.0, 0.4311], ["Si", 0.1667, 0.1667, 0.4311], ["Si", 0.3333, 0.5, 0.4311], ["Si", 0.5, 0.8333, 0.4311], ["Si", 0.5, 0.3333, 0.4311], ["Si", 0.6667, 0.6667, 0.4311], ["Si", 0.8333, 0.0, 0.4311], ["Si", 0.6667, 0.1667, 0.4311], ["Si", 0.8333, 0.5, 0.4311], ["Si", 0.0, 0.8333, 0.4311], ["Si", 0.0, 0.3333, 0.4311], ["C", 1.0, 0.5, 0.4175], ["C", 0.1667, 0.8333, 0.4175], ["C", 0.0, 0.0, 0.4175], ["C", 0.1667, 0.3333, 0.4175], ["C", 0.3333, 0.6667, 0.4175], ["C", 0.3333, 0.1667, 0.4175], ["C", 0.5, 0.5, 0.4175], ["C", 0.6667, 0.8333, 0.4175], ["C", 0.5, 1.0, 0.4175], ["C", 0.6667, 0.3333, 0.4175], ["C", 0.8333, 0.6667, 0.4175], ["C", 0.8333, 0.1667, 0.4175], ["Si", 1.0, 0.5, 0.3764], ["Si", 0.1667, 0.8333, 0.3764], ["Si", 0.0, 0.0, 0.3764], ["Si", 0.1667, 0.3333, 0.3764], ["Si", 0.3333, 0.6667, 0.3764], ["Si", 0.3333, 0.1667, 0.3764], ["Si", 0.5, 0.5, 0.3764], ["Si", 0.6667, 0.8333, 0.3764], ["Si", 0.5, 1.0, 0.3764], ["Si", 0.6667, 0.3333, 0.3764], ["Si", 0.8333, 0.6667, 0.3764], ["Si", 0.8333, 0.1667, 0.3764], ["C", 0.1667, 0.6667, 0.3627], ["C", 0.3333, 0.0, 0.3627], ["C", 0.1667, 0.1667, 0.3627], ["C", 0.3333, 0.5, 0.3627], ["C", 0.5, 0.8333, 0.3627], ["C", 0.5, 0.3333, 0.3627], ["C", 0.6667, 0.6667, 0.3627], ["C", 0.8333, 0.0, 0.3627], ["C", 0.6667, 0.1667, 0.3627], ["C", 0.8333, 0.5, 0.3627], ["C", 0.0, 0.8333, 0.3627], ["C", 0.0, 0.3333, 0.3627], ["H", 0.1667, 0.6667, 0.3395], ["H", 0.3333, 0.0, 0.3395], ["H", 0.1667, 0.1667, 0.3395], ["H", 0.3333, 0.5, 0.3395], ["H", 0.5, 0.8333, 0.3395], ["H", 0.5, 0.3333, 0.3395], ["H", 0.6667, 0.6667, 0.3395], ["H", 0.8333, 0.0, 0.3395], ["H", 0.6667, 0.1667, 0.3395], ["H", 0.8333, 0.5, 0.3395], ["H", 0.0, 0.8333, 0.3395], ["H", 0.0, 0.3333, 0.3395], ["Si", 0.9941, 0.4963, 0.9991], ["Si", 0.1634, 0.8295, 0.9989], ["Si", 0.0011, 0.9984, 0.0002], ["Si", 0.1599, 0.3293, 0.9994], ["Si", 0.3261, 0.6602, 0.0008], ["Si", 0.3326, 0.1678, 0.9978], ["Si", 0.4982, 0.5029, 0.9997], ["Si", 0.6663, 0.8303, 0.0009], ["Si", 0.495, 0.993, 0.9998], ["Si", 0.6619, 0.3272, 0.0005], ["Si", 0.8285, 0.6613, 0.9995], ["Si", 0.827, 0.1601, 0.9991], ["C", 0.1614, 0.6625, 0.0134], ["C", 0.3302, 0.9978, 0.0122], ["C", 0.1657, 0.1654, 0.0133], ["C", 0.3283, 0.4964, 0.0138], ["C", 0.4963, 0.8276, 0.0133], ["C", 0.4987, 0.3338, 0.0129], ["C", 0.6661, 0.6658, 0.014], ["C", 0.8323, 0.9979, 0.0135], ["C", 0.6617, 0.1607, 0.0134], ["C", 0.8292, 0.4953, 0.0134], ["C", 0.9973, 0.8291, 0.0128], ["C", 0.9927, 0.3292, 0.0126], ["Si", 0.1655, 0.6658, 0.0546], ["Si", 0.3326, 0.9999, 0.054], ["Si", 0.167, 0.1667, 0.0543], ["Si", 0.3324, 0.4992, 0.0546], ["Si", 0.4993, 0.8322, 0.0547], ["Si", 0.4996, 0.3334, 0.0542], ["Si", 0.6667, 0.6665, 0.0548], ["Si", 0.8335, 0.0, 0.0546], ["Si", 0.6659, 0.1658, 0.0546], ["Si", 0.8327, 0.4992, 0.0545], ["Si", 0.9997, 0.8326, 0.0543], ["Si", 0.9985, 0.3326, 0.0542], ["C", 0.1667, 0.5, 0.0682], ["C", 0.3333, 0.8333, 0.0682], ["C", 0.1667, 1.0, 0.0682], ["C", 0.3333, 0.3333, 0.0682], ["C", 0.5, 0.6667, 0.0682], ["C", 0.5, 0.1667, 0.0682], ["C", 0.6667, 0.5, 0.0682], ["C", 0.8333, 0.8333, 0.0682], ["C", 0.6667, 1.0, 0.0682], ["C", 0.8333, 0.3333, 0.0682], ["C", 0.0, 0.6667, 0.0682], ["C", 0.0, 0.1667, 0.0682], ["Si", 0.1667, 0.5, 0.1094], ["Si", 0.3333, 0.8333, 0.1094], ["Si", 0.1667, 1.0, 0.1094], ["Si", 0.3333, 0.3333, 0.1094], ["Si", 0.5, 0.6667, 0.1094], ["Si", 0.5, 0.1667, 0.1094], ["Si", 0.6667, 0.5, 0.1094], ["Si", 0.8333, 0.8333, 0.1094], ["Si", 0.6667, 1.0, 0.1094], ["Si", 0.8333, 0.3333, 0.1094], ["Si", 0.0, 0.6667, 0.1094], ["Si", 0.0, 0.1667, 0.1094], ["C", 0.1667, 0.6667, 0.1231], ["C", 0.3333, 0.0, 0.1231], ["C", 0.1667, 0.1667, 0.1231], ["C", 0.3333, 0.5, 0.1231], ["C", 0.5, 0.8333, 0.1231], ["C", 0.5, 0.3333, 0.1231], ["C", 0.6667, 0.6667, 0.1231], ["C", 0.8333, 0.0, 0.1231], ["C", 0.6667, 0.1667, 0.1231], ["C", 0.8333, 0.5, 0.1231], ["C", 0.0, 0.8333, 0.1231], ["C", 0.0, 0.3333, 0.1231], ["Si", 0.1667, 0.6667, 0.1641], ["Si", 0.3333, 0.0, 0.1641], ["Si", 0.1667, 0.1667, 0.1641], ["Si", 0.3333, 0.5, 0.1641], ["Si", 0.5, 0.8333, 0.1641], ["Si", 0.5, 0.3333, 0.1641], ["Si", 0.6667, 0.6667, 0.1641], ["Si", 0.8333, 0.0, 0.1641], ["Si", 0.6667, 0.1667, 0.1641], ["Si", 0.8333, 0.5, 0.1641], ["Si", 0.0, 0.8333, 0.1641], ["Si", 0.0, 0.3333, 0.1641], ["C", 1.0, 0.5, 0.1776], ["C", 0.1667, 0.8333, 0.1776], ["C", 0.0, 0.0, 0.1776], ["C", 0.1667, 0.3333, 0.1776], ["C", 0.3333, 0.6667, 0.1776], ["C", 0.3333, 0.1667, 0.1776], ["C", 0.5, 0.5, 0.1776], ["C", 0.6667, 0.8333, 0.1776], ["C", 0.5, 1.0, 0.1776], ["C", 0.6667, 0.3333, 0.1776], ["C", 0.8333, 0.6667, 0.1776], ["C", 0.8333, 0.1667, 0.1776], ["Si", 1.0, 0.5, 0.2187], ["Si", 0.1667, 0.8333, 0.2187], ["Si", 0.0, 0.0, 0.2187], ["Si", 0.1667, 0.3333, 0.2187], ["Si", 0.3333, 0.6667, 0.2187], ["Si", 0.3333, 0.1667, 0.2187], ["Si", 0.5, 0.5, 0.2187], ["Si", 0.6667, 0.8333, 0.2187], ["Si", 0.5, 1.0, 0.2187], ["Si", 0.6667, 0.3333, 0.2187], ["Si", 0.8333, 0.6667, 0.2187], ["Si", 0.8333, 0.1667, 0.2187], ["C", 0.1667, 0.6667, 0.2324], ["C", 0.3333, 0.0, 0.2324], ["C", 0.1667, 0.1667, 0.2324], ["C", 0.3333, 0.5, 0.2324], ["C", 0.5, 0.8333, 0.2324], ["C", 0.5, 0.3333, 0.2324], ["C", 0.6667, 0.6667, 0.2324], ["C", 0.8333, 0.0, 0.2324], ["C", 0.6667, 0.1667, 0.2324], ["C", 0.8333, 0.5, 0.2324], ["C", 0.0, 0.8333, 0.2324], ["C", 0.0, 0.3333, 0.2324], ["H", 0.1667, 0.6667, 0.2557], ["H", 0.3333, 0.0, 0.2557], ["H", 0.1667, 0.1667, 0.2557], ["H", 0.3333, 0.5, 0.2557], ["H", 0.5, 0.8333, 0.2557], ["H", 0.5, 0.3333, 0.2557], ["H", 0.6667, 0.6667, 0.2557], ["H", 0.8333, 0.0, 0.2557], ["H", 0.6667, 0.1667, 0.2557], ["H", 0.8333, 0.5, 0.2557], ["H", 0.0, 0.8333, 0.2557], ["H", 0.0, 0.3333, 0.2557], ["O", 0.6238, 0.4379, 0.909], ["Zr", 0.8211, 0.4522, 0.8271], ["Zr", 0.1606, 0.8196, 0.7175], ["O", 0.4898, 0.1116, 0.9018], ["Zr", 0.691, 0.7645, 0.716], ["O", 0.986, 0.8496, 0.79], ["O", 0.3412, 0.1839, 0.963], ["O", 0.9689, 0.156, 0.68], ["O", 0.2735, 0.5433, 0.7706], ["O", 0.9429, 0.9282, 0.8513], ["O", 0.0565, 0.2378, 0.8576], ["O", 0.9486, 0.5277, 0.7907], ["O", 0.2885, 0.7221, 0.8557], ["O", 0.9749, 0.6392, 0.9115], ["O", 0.3644, 0.1957, 0.6323], ["Zr", 0.1529, 0.122, 0.8563], ["O", 0.1749, 0.8754, 0.6314], ["O", 0.2196, 0.0039, 0.7442], ["Zr", 0.7908, 0.4891, 0.9356], ["O", 0.4141, 0.1773, 0.7844], ["O", 0.706, 0.441, 0.6851], ["O", 0.5336, 0.5504, 0.6906], ["O", 0.5434, 0.1094, 0.7344], ["Zr", 0.6345, 0.137, 0.935], ["Zr", 0.7687, 0.0198, 0.664], ["O", 0.3412, 0.8778, 0.6897], ["O", 0.9065, 0.3824, 0.6828], ["Zr", 0.1987, 0.9863, 0.7889], ["Zr", 0.1522, 0.667, 0.9361], ["Zr", 0.3485, 0.5809, 0.8692], ["O", 0.7239, 0.5683, 0.798], ["O", 0.5434, 0.7243, 0.8536], ["La", 0.7297, 0.9509, 0.8658], ["O", 0.1644, 0.9775, 0.6848], ["O", 0.1772, 0.147, 0.8119], ["Zr", 0.4931, 0.7671, 0.9361], ["O", 0.1609, 0.8131, 0.9633], ["Zr", 0.806, 0.5482, 0.7598], ["O", 0.4974, 0.524, 0.9649], ["Zr", 0.5215, 0.1234, 0.8163], ["O", 0.3168, 0.6619, 0.964], ["Zr", 0.8235, 0.7719, 0.8161], ["O", 0.7999, 0.7116, 0.7416], ["O", 0.8083, 0.1385, 0.963], ["O", 0.4879, 0.6998, 0.7339], ["Zr", 0.9837, 0.3308, 0.889], ["O", 0.6607, 0.0998, 0.6868], ["Zr", 0.8791, 0.524, 0.6581], ["O", 0.3282, 0.3393, 0.7499], ["Zr", 0.4227, 0.2081, 0.7413], ["O", 0.6668, 0.314, 0.9639], ["O", 0.6578, 0.838, 0.6311], ["Zr", 0.5242, 0.3812, 0.6627], ["O", 0.01, 0.6318, 0.7385], ["O", 0.0041, 0.6997, 0.6815], ["O", 0.3376, 0.805, 0.9127], ["O", 0.9343, 0.1323, 0.9061], ["La", 0.3285, 0.3572, 0.9351], ["O", 0.7341, 0.2511, 0.8064], ["O", 0.1523, 0.3311, 0.9645], ["O", 0.5007, 0.9843, 0.964], ["Zr", 0.0722, 0.3558, 0.668], ["Zr", 0.2379, 0.357, 0.7935], ["O", 0.3061, 0.8012, 0.7418], ["Zr", 0.3497, 0.0213, 0.66], ["O", 0.9904, 0.506, 0.9627], ["O", 0.6728, 0.3715, 0.6317], ["O", 0.5019, 0.5145, 0.6308], ["O", 0.4872, 0.0073, 0.6312], ["Zr", 0.7203, 0.2818, 0.7103], ["O", 0.3589, 0.1063, 0.8506], ["Zr", 0.06, 0.4814, 0.7582], ["O", 0.2939, 0.9031, 0.8103], ["Zr", 0.9434, 0.7783, 0.8841], ["O", 0.3152, 0.4841, 0.8279], ["O", 0.8292, 0.1636, 0.6306], ["O", 0.8587, 0.6795, 0.631], ["O", 0.7263, 0.8871, 0.81], ["O", 0.6691, 0.833, 0.9644], ["La", 0.7899, 0.1004, 0.7763], ["O", 0.8533, 0.6482, 0.8496], ["O", 0.4575, 0.6158, 0.9086], ["O", 0.0095, 0.4912, 0.6306], ["Zr", 0.9937, 0.8695, 0.6596], ["O", 0.8063, 0.3119, 0.9144], ["Zr", 0.4681, 0.6606, 0.6573], ["O", 0.4376, 0.209, 0.6897], ["O", 0.8206, 0.8354, 0.9058], ["O", 0.1601, 0.3359, 0.6306], ["O", 0.2871, 0.5052, 0.6791], ["O", 0.8243, 0.8587, 0.6811], ["Zr", 0.3346, 0.5001, 0.7244], ["O", 0.7145, 0.9519, 0.7332], ["O", 0.9242, 0.4108, 0.8567], ["O", 0.1244, 0.4309, 0.7208], ["Zr", 0.5039, 0.2843, 0.8791], ["O", 0.8489, 0.3278, 0.7449], ["O", 0.9976, 0.9971, 0.9646], ["Zr", 0.8524, 0.9903, 0.9378], ["O", 0.3374, 0.6768, 0.6294], ["O", 0.1666, 0.4966, 0.903], ["La", 0.4253, 0.7666, 0.8074], ["O", 0.6095, 0.3348, 0.8422], ["O", 0.9863, 0.9998, 0.6294], ["Zr", 0.5001, 0.9076, 0.7207], ["O", 0.5341, 0.993, 0.8494], ["O", 0.0398, 0.3013, 0.7836], ["O", 0.5686, 0.8298, 0.6839], ["O", 0.3215, 0.2989, 0.881], ["O", 0.8147, 0.6395, 0.9642], ["O", 0.6281, 0.3849, 0.7396], ["Zr", 0.3462, 0.9215, 0.8738], ["O", 0.6452, 0.9623, 0.916], ["O", 0.5506, 0.9892, 0.7879], ["O", 0.1529, 0.9296, 0.8823]]}, "structure_after_r2scan": {"lattice_angstrom": [[9.228, 5.328, 0.0], [-9.228, 5.328, 0.0], [0.0, 0.0, 46.046]], "sites_fractional": [["Si", 0.006, 0.4996, 0.5947], ["Si", 0.1706, 0.8423, 0.5954], ["Si", 0.9986, 0.0026, 0.5946], ["Si", 0.1674, 0.3342, 0.5958], ["Si", 0.3348, 0.671, 0.5943], ["Si", 0.3397, 0.1729, 0.5964], ["Si", 0.5016, 0.5035, 0.5943], ["Si", 0.6674, 0.8363, 0.5951], ["Si", 0.5011, 0.0025, 0.5956], ["Si", 0.6698, 0.34, 0.5956], ["Si", 0.8397, 0.6706, 0.5951], ["Si", 0.8346, 0.1682, 0.5956], ["C", 0.1681, 0.6718, 0.5821], ["C", 0.3367, 0.0056, 0.5817], ["C", 0.1701, 0.1685, 0.5827], ["C", 0.3343, 0.5023, 0.5816], ["C", 0.5019, 0.8369, 0.5812], ["C", 0.5028, 0.3378, 0.5817], ["C", 0.6705, 0.6694, 0.5822], ["C", 0.8329, 0.002, 0.5811], ["C", 0.6682, 0.1711, 0.5827], ["C", 0.8382, 0.5028, 0.5819], ["C", 0.0025, 0.8372, 0.5813], ["C", 0.0017, 0.3331, 0.5812], ["Si", 0.1667, 0.6678, 0.5407], ["Si", 0.3337, 0.0011, 0.5407], ["Si", 0.1675, 0.1668, 0.541], ["Si", 0.3332, 0.5, 0.5406], ["Si", 0.5005, 0.8342, 0.5405], ["Si", 0.5001, 0.3336, 0.5405], ["Si", 0.6675, 0.6672, 0.5407], ["Si", 0.8329, 0.0003, 0.5404], ["Si", 0.6669, 0.1675, 0.541], ["Si", 0.8341, 0.5002, 0.5406], ["Si", 0.0004, 0.8338, 0.5404], ["Si", 0.0, 0.3328, 0.5405], ["C", 0.1667, 0.5, 0.5269], ["C", 0.3333, 0.8333, 0.5269], ["C", 0.1667, 1.0, 0.5269], ["C", 0.3333, 0.3333, 0.5269], ["C", 0.5, 0.6667, 0.5269], ["C", 0.5, 0.1667, 0.5269], ["C", 0.6667, 0.5, 0.5269], ["C", 0.8333, 0.8333, 0.5269], ["C", 0.6667, 1.0, 0.5269], ["C", 0.8333, 0.3333, 0.5269], ["C", 0.0, 0.6667, 0.5269], ["C", 0.0, 0.1667, 0.5269], ["Si", 0.1667, 0.5, 0.4858], ["Si", 0.3333, 0.8333, 0.4858], ["Si", 0.1667, 1.0, 0.4858], ["Si", 0.3333, 0.3333, 0.4858], ["Si", 0.5, 0.6667, 0.4858], ["Si", 0.5, 0.1667, 0.4858], ["Si", 0.6667, 0.5, 0.4858], ["Si", 0.8333, 0.8333, 0.4858], ["Si", 0.6667, 1.0, 0.4858], ["Si", 0.8333, 0.3333, 0.4858], ["Si", 0.0, 0.6667, 0.4858], ["Si", 0.0, 0.1667, 0.4858], ["C", 0.1667, 0.6667, 0.4721], ["C", 0.3333, 0.0, 0.4721], ["C", 0.1667, 0.1667, 0.4721], ["C", 0.3333, 0.5, 0.4721], ["C", 0.5, 0.8333, 0.4721], ["C", 0.5, 0.3333, 0.4721], ["C", 0.6667, 0.6667, 0.4721], ["C", 0.8333, 0.0, 0.4721], ["C", 0.6667, 0.1667, 0.4721], ["C", 0.8333, 0.5, 0.4721], ["C", 0.0, 0.8333, 0.4721], ["C", 0.0, 0.3333, 0.4721], ["Si", 0.1667, 0.6667, 0.4311], ["Si", 0.3333, 0.0, 0.4311], ["Si", 0.1667, 0.1667, 0.4311], ["Si", 0.3333, 0.5, 0.4311], ["Si", 0.5, 0.8333, 0.4311], ["Si", 0.5, 0.3333, 0.4311], ["Si", 0.6667, 0.6667, 0.4311], ["Si", 0.8333, 0.0, 0.4311], ["Si", 0.6667, 0.1667, 0.4311], ["Si", 0.8333, 0.5, 0.4311], ["Si", 0.0, 0.8333, 0.4311], ["Si", 0.0, 0.3333, 0.4311], ["C", 1.0, 0.5, 0.4175], ["C", 0.1667, 0.8333, 0.4175], ["C", 0.0, 0.0, 0.4175], ["C", 0.1667, 0.3333, 0.4175], ["C", 0.3333, 0.6667, 0.4175], ["C", 0.3333, 0.1667, 0.4175], ["C", 0.5, 0.5, 0.4175], ["C", 0.6667, 0.8333, 0.4175], ["C", 0.5, 1.0, 0.4175], ["C", 0.6667, 0.3333, 0.4175], ["C", 0.8333, 0.6667, 0.4175], ["C", 0.8333, 0.1667, 0.4175], ["Si", 1.0, 0.5, 0.3764], ["Si", 0.1667, 0.8333, 0.3764], ["Si", 0.0, 0.0, 0.3764], ["Si", 0.1667, 0.3333, 0.3764], ["Si", 0.3333, 0.6667, 0.3764], ["Si", 0.3333, 0.1667, 0.3764], ["Si", 0.5, 0.5, 0.3764], ["Si", 0.6667, 0.8333, 0.3764], ["Si", 0.5, 1.0, 0.3764], ["Si", 0.6667, 0.3333, 0.3764], ["Si", 0.8333, 0.6667, 0.3764], ["Si", 0.8333, 0.1667, 0.3764], ["C", 0.1667, 0.6667, 0.3627], ["C", 0.3333, 0.0, 0.3627], ["C", 0.1667, 0.1667, 0.3627], ["C", 0.3333, 0.5, 0.3627], ["C", 0.5, 0.8333, 0.3627], ["C", 0.5, 0.3333, 0.3627], ["C", 0.6667, 0.6667, 0.3627], ["C", 0.8333, 0.0, 0.3627], ["C", 0.6667, 0.1667, 0.3627], ["C", 0.8333, 0.5, 0.3627], ["C", 0.0, 0.8333, 0.3627], ["C", 0.0, 0.3333, 0.3627], ["H", 0.1667, 0.6667, 0.3395], ["H", 0.3333, 0.0, 0.3395], ["H", 0.1667, 0.1667, 0.3395], ["H", 0.3333, 0.5, 0.3395], ["H", 0.5, 0.8333, 0.3395], ["H", 0.5, 0.3333, 0.3395], ["H", 0.6667, 0.6667, 0.3395], ["H", 0.8333, 0.0, 0.3395], ["H", 0.6667, 0.1667, 0.3395], ["H", 0.8333, 0.5, 0.3395], ["H", 0.0, 0.8333, 0.3395], ["H", 0.0, 0.3333, 0.3395], ["Si", 0.9956, 0.4958, 0.9995], ["Si", 0.1641, 0.8311, 0.0], ["Si", 0.0015, 0.9978, 0.0006], ["Si", 0.1618, 0.3291, 0.9992], ["Si", 0.3269, 0.6604, 0.0014], ["Si", 0.3328, 0.1674, 0.9981], ["Si", 0.4973, 0.5041, 0.9993], ["Si", 0.6671, 0.8293, 0.0015], ["Si", 0.4961, 0.9943, 0.0001], ["Si", 0.6633, 0.3258, 0.0003], ["Si", 0.828, 0.6588, 0.9995], ["Si", 0.8282, 0.1582, 0.9992], ["C", 0.1623, 0.6632, 0.0137], ["C", 0.3313, 0.9985, 0.0127], ["C", 0.1661, 0.1648, 0.0135], ["C", 0.3284, 0.4961, 0.014], ["C", 0.4973, 0.8281, 0.0134], ["C", 0.4999, 0.3346, 0.0123], ["C", 0.6659, 0.6642, 0.014], ["C", 0.833, 0.9968, 0.0139], ["C", 0.6634, 0.1605, 0.0137], ["C", 0.8298, 0.4942, 0.0135], ["C", 0.9965, 0.828, 0.013], ["C", 0.9942, 0.3284, 0.0125], ["Si", 0.1656, 0.6657, 0.0547], ["Si", 0.3328, 0.0001, 0.0542], ["Si", 0.1669, 0.1666, 0.0543], ["Si", 0.3323, 0.499, 0.0547], ["Si", 0.4995, 0.8323, 0.0547], ["Si", 0.4999, 0.3339, 0.0539], ["Si", 0.6666, 0.6659, 0.0548], ["Si", 0.8335, 0.9998, 0.0548], ["Si", 0.6663, 0.1657, 0.0546], ["Si", 0.8326, 0.4988, 0.0545], ["Si", 0.9993, 0.8322, 0.0544], ["Si", 0.9986, 0.3322, 0.0541], ["C", 0.1667, 0.5, 0.0682], ["C", 0.3333, 0.8333, 0.0682], ["C", 0.1667, 1.0, 0.0682], ["C", 0.3333, 0.3333, 0.0682], ["C", 0.5, 0.6667, 0.0682], ["C", 0.5, 0.1667, 0.0682], ["C", 0.6667, 0.5, 0.0682], ["C", 0.8333, 0.8333, 0.0682], ["C", 0.6667, 1.0, 0.0682], ["C", 0.8333, 0.3333, 0.0682], ["C", 0.0, 0.6667, 0.0682], ["C", 0.0, 0.1667, 0.0682], ["Si", 0.1667, 0.5, 0.1094], ["Si", 0.3333, 0.8333, 0.1094], ["Si", 0.1667, 1.0, 0.1094], ["Si", 0.3333, 0.3333, 0.1094], ["Si", 0.5, 0.6667, 0.1094], ["Si", 0.5, 0.1667, 0.1094], ["Si", 0.6667, 0.5, 0.1094], ["Si", 0.8333, 0.8333, 0.1094], ["Si", 0.6667, 1.0, 0.1094], ["Si", 0.8333, 0.3333, 0.1094], ["Si", 0.0, 0.6667, 0.1094], ["Si", 0.0, 0.1667, 0.1094], ["C", 0.1667, 0.6667, 0.1231], ["C", 0.3333, 0.0, 0.1231], ["C", 0.1667, 0.1667, 0.1231], ["C", 0.3333, 0.5, 0.1231], ["C", 0.5, 0.8333, 0.1231], ["C", 0.5, 0.3333, 0.1231], ["C", 0.6667, 0.6667, 0.1231], ["C", 0.8333, 0.0, 0.1231], ["C", 0.6667, 0.1667, 0.1231], ["C", 0.8333, 0.5, 0.1231], ["C", 0.0, 0.8333, 0.1231], ["C", 0.0, 0.3333, 0.1231], ["Si", 0.1667, 0.6667, 0.1641], ["Si", 0.3333, 0.0, 0.1641], ["Si", 0.1667, 0.1667, 0.1641], ["Si", 0.3333, 0.5, 0.1641], ["Si", 0.5, 0.8333, 0.1641], ["Si", 0.5, 0.3333, 0.1641], ["Si", 0.6667, 0.6667, 0.1641], ["Si", 0.8333, 0.0, 0.1641], ["Si", 0.6667, 0.1667, 0.1641], ["Si", 0.8333, 0.5, 0.1641], ["Si", 0.0, 0.8333, 0.1641], ["Si", 0.0, 0.3333, 0.1641], ["C", 1.0, 0.5, 0.1776], ["C", 0.1667, 0.8333, 0.1776], ["C", 0.0, 0.0, 0.1776], ["C", 0.1667, 0.3333, 0.1776], ["C", 0.3333, 0.6667, 0.1776], ["C", 0.3333, 0.1667, 0.1776], ["C", 0.5, 0.5, 0.1776], ["C", 0.6667, 0.8333, 0.1776], ["C", 0.5, 1.0, 0.1776], ["C", 0.6667, 0.3333, 0.1776], ["C", 0.8333, 0.6667, 0.1776], ["C", 0.8333, 0.1667, 0.1776], ["Si", 1.0, 0.5, 0.2187], ["Si", 0.1667, 0.8333, 0.2187], ["Si", 0.0, 0.0, 0.2187], ["Si", 0.1667, 0.3333, 0.2187], ["Si", 0.3333, 0.6667, 0.2187], ["Si", 0.3333, 0.1667, 0.2187], ["Si", 0.5, 0.5, 0.2187], ["Si", 0.6667, 0.8333, 0.2187], ["Si", 0.5, 1.0, 0.2187], ["Si", 0.6667, 0.3333, 0.2187], ["Si", 0.8333, 0.6667, 0.2187], ["Si", 0.8333, 0.1667, 0.2187], ["C", 0.1667, 0.6667, 0.2324], ["C", 0.3333, 0.0, 0.2324], ["C", 0.1667, 0.1667, 0.2324], ["C", 0.3333, 0.5, 0.2324], ["C", 0.5, 0.8333, 0.2324], ["C", 0.5, 0.3333, 0.2324], ["C", 0.6667, 0.6667, 0.2324], ["C", 0.8333, 0.0, 0.2324], ["C", 0.6667, 0.1667, 0.2324], ["C", 0.8333, 0.5, 0.2324], ["C", 0.0, 0.8333, 0.2324], ["C", 0.0, 0.3333, 0.2324], ["H", 0.1667, 0.6667, 0.2557], ["H", 0.3333, 0.0, 0.2557], ["H", 0.1667, 0.1667, 0.2557], ["H", 0.3333, 0.5, 0.2557], ["H", 0.5, 0.8333, 0.2557], ["H", 0.5, 0.3333, 0.2557], ["H", 0.6667, 0.6667, 0.2557], ["H", 0.8333, 0.0, 0.2557], ["H", 0.6667, 0.1667, 0.2557], ["H", 0.8333, 0.5, 0.2557], ["H", 0.0, 0.8333, 0.2557], ["H", 0.0, 0.3333, 0.2557], ["O", 0.6199, 0.4197, 0.9099], ["Zr", 0.8293, 0.4351, 0.8261], ["Zr", 0.1635, 0.8047, 0.7166], ["O", 0.4984, 0.0968, 0.9011], ["Zr", 0.6951, 0.75, 0.7156], ["O", 0.9934, 0.8248, 0.7904], ["O", 0.3406, 0.182, 0.9632], ["O", 0.972, 0.1451, 0.6799], ["O", 0.2768, 0.524, 0.7692], ["O", 0.9468, 0.9085, 0.8503], ["O", 0.0533, 0.2084, 0.8587], ["O", 0.9547, 0.5083, 0.7895], ["O", 0.3056, 0.7057, 0.8561], ["O", 0.9792, 0.631, 0.9119], ["O", 0.366, 0.1877, 0.6328], ["Zr", 0.159, 0.1045, 0.8551], ["O", 0.1762, 0.8699, 0.6313], ["O", 0.2238, 0.9855, 0.7442], ["Zr", 0.7924, 0.4807, 0.9357], ["O", 0.4192, 0.1575, 0.7842], ["O", 0.707, 0.4302, 0.6851], ["O", 0.5296, 0.5334, 0.6907], ["O", 0.5477, 0.0922, 0.7341], ["Zr", 0.6432, 0.1252, 0.935], ["Zr", 0.7739, 0.0083, 0.663], ["O", 0.3447, 0.8654, 0.6892], ["O", 0.909, 0.3746, 0.6825], ["Zr", 0.2047, 0.9651, 0.7888], ["Zr", 0.1565, 0.6771, 0.9383], ["Zr", 0.3589, 0.5575, 0.868], ["O", 0.7304, 0.548, 0.7973], ["O", 0.5582, 0.7026, 0.8526], ["La", 0.7364, 0.9335, 0.8657], ["O", 0.1686, 0.967, 0.6851], ["O", 0.1823, 0.1279, 0.811], ["Zr", 0.4931, 0.7421, 0.937], ["O", 0.1628, 0.8212, 0.9641], ["Zr", 0.8125, 0.5313, 0.7588], ["O", 0.4913, 0.5318, 0.9644], ["Zr", 0.5279, 0.1072, 0.8163], ["O", 0.3162, 0.6625, 0.9648], ["Zr", 0.8263, 0.7516, 0.8154], ["O", 0.8025, 0.6942, 0.7412], ["O", 0.8099, 0.1303, 0.9632], ["O", 0.4929, 0.6851, 0.7343], ["Zr", 0.9874, 0.3173, 0.8889], ["O", 0.6653, 0.086, 0.6861], ["Zr", 0.879, 0.5153, 0.6577], ["O", 0.3348, 0.3228, 0.7491], ["Zr", 0.4271, 0.1902, 0.7411], ["O", 0.6718, 0.309, 0.964], ["O", 0.6577, 0.8313, 0.6309], ["Zr", 0.525, 0.3697, 0.6625], ["O", 0.0154, 0.6139, 0.7374], ["O", 0.0044, 0.6905, 0.6813], ["O", 0.3383, 0.7894, 0.9132], ["O", 0.9187, 0.1164, 0.9065], ["La", 0.3289, 0.348, 0.9341], ["O", 0.7409, 0.2325, 0.8062], ["O", 0.1599, 0.332, 0.9644], ["O", 0.5027, 0.9886, 0.9645], ["Zr", 0.0732, 0.3459, 0.6681], ["Zr", 0.2435, 0.3381, 0.7916], ["O", 0.3075, 0.782, 0.741], ["Zr", 0.3532, 0.0101, 0.6598], ["O", 0.9949, 0.508, 0.9633], ["O", 0.6748, 0.3658, 0.6316], ["O", 0.5033, 0.5072, 0.631], ["O", 0.4903, 0.0012, 0.631], ["Zr", 0.7217, 0.2668, 0.7091], ["O", 0.3691, 0.0905, 0.8503], ["Zr", 0.0639, 0.4616, 0.7567], ["O", 0.3001, 0.8849, 0.8113], ["Zr", 0.9493, 0.7636, 0.8829], ["O", 0.3216, 0.4633, 0.8263], ["O", 0.8321, 0.1596, 0.631], ["O", 0.8604, 0.6736, 0.6312], ["O", 0.7333, 0.8709, 0.8085], ["O", 0.6716, 0.8284, 0.9652], ["La", 0.7953, 0.0836, 0.7756], ["O", 0.8588, 0.6295, 0.849], ["O", 0.4666, 0.6021, 0.9078], ["O", 0.0116, 0.488, 0.6304], ["Zr", 0.9989, 0.8627, 0.6592], ["O", 0.8132, 0.3087, 0.9148], ["Zr", 0.4672, 0.6515, 0.6565], ["O", 0.446, 0.1958, 0.6895], ["O", 0.8306, 0.823, 0.9059], ["O", 0.1642, 0.3316, 0.6309], ["O", 0.2881, 0.5037, 0.679], ["O", 0.8283, 0.8473, 0.681], ["Zr", 0.3413, 0.4856, 0.7234], ["O", 0.7181, 0.9351, 0.7332], ["O", 0.937, 0.3999, 0.8557], ["O", 0.1269, 0.4035, 0.7199], ["Zr", 0.5109, 0.2688, 0.8788], ["O", 0.8511, 0.3114, 0.7437], ["O", 0.9994, 0.9956, 0.965], ["Zr", 0.8505, 0.9729, 0.9378], ["O", 0.3387, 0.6737, 0.6296], ["O", 0.1817, 0.466, 0.9002], ["La", 0.4357, 0.7506, 0.8071], ["O", 0.6201, 0.3169, 0.8423], ["O", 0.9819, 0.9922, 0.6299], ["Zr", 0.5026, 0.8906, 0.7206], ["O", 0.5436, 0.9759, 0.8491], ["O", 0.0443, 0.2812, 0.7822], ["O", 0.5728, 0.8154, 0.6841], ["O", 0.3277, 0.283, 0.8799], ["O", 0.8131, 0.6331, 0.9642], ["O", 0.6315, 0.3672, 0.7395], ["Zr", 0.3546, 0.9052, 0.8738], ["O", 0.6416, 0.94, 0.9169], ["O", 0.5544, 0.972, 0.7874], ["O", 0.16, 0.9131, 0.8814]]}, "definitions": "The barrier for holes is the channel's valence edge less the insulator's, and that for electrons is the insulator's conduction edge less the channel's. By our own rule, the glass's valence edge passes over one filled level for every 20 anions, which in oxides usually puts it 0.2 to 0.7 eV under the highest, and with nitrogen can put it further. Its conduction edge passes over up to as many empty levels that are spread over fewer than ten atoms.", "run_times": ["r²SCAN and HSE06 on the channel's crystal (8 atoms): 8 s on 16 vCPUs (Intel Xeon).", "melt, quench and vibrations of the glass with PET-MAD, 6 runs (103 atoms): 1,222 to 3,414 s each on 4 vCPUs (AMD EPYC, Intel Xeon).", "r²SCAN relaxation of the glass in the DFT code, 6 runs (103 atoms): 112 to 885 s each on 16 vCPUs (AMD EPYC, Intel Xeon).", "levels of the glass in the DFT code, once with HSE06 and twice with dielectric-dependent PBE0, 6 runs (103 atoms): 249 to 346 s each on 16 vCPUs (AMD EPYC, Intel Xeon).", "melt and quench of the insulator on the channel with PET-MAD, 10 runs (283 atoms): 1,343 to 1,985 s each on 16 vCPUs (AMD EPYC).", "r²SCAN relaxation of the stack in the DFT code, 10 runs (379 atoms): 257 to 617 s each on 16 vCPUs (Intel Xeon)."]}